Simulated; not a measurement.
{"formula": "SrPdAu4", "space_group": "P-6m2", "property": "surface energy and work function", "of": {"face": "(1 0 -1 1)", "terminations": ["half a plane of Pd, with Au at 0.56 Å beneath it as cut", "half a plane of Pd, with SrAu2 at 1.11 Å beneath it as cut"]}, "method": {"name": "r²SCAN on a slab", "program": "dft", "known_error": "In our r²SCAN tests, work functions were 0.2 eV too low on average and up to 0.7 (37 faces of 16 crystals), and five elements' mean surface energies within 21% of measurement; compounds' are untested."}, "notes": ["The surface stress is rough: in our test on one face of a metal, it went from 0.8 to 1.9 N/m with the mesh and the thickness.", "The cut leaves half of one plane on each side, and a face that ends in a whole plane can have very different values.", "The cut breaks 18.7 Sr–Au (3.24 to 3.61 Å), 13.4 Au–Au (2.80 to 2.83 Å), 12.1 Pd–Au (2.79 to 3.24 Å) and 4.0 Sr–Pd (3.24 Å) bonds per nm², for the two new faces together.", "The slab's two sides differ, so its energy and stress are their means, and any pair of numbers is in the order of the terminations.", "The slab is bare and stoichiometric. A learned potential (PET-OMat) chose its cut and starting positions, from which r²SCAN relaxed it, with its middle held. A reconstruction may have been missed, and no other thickness was tried.", "The values leave out spin–orbit coupling."], "values": {"mean_surface_energy_J_per_m2": 1.04, "work_function_eV": [4.5, 3.64], "mean_tensile_surface_stress_averaged_over_directions_N_per_m": 1.0, "outer_atoms_move_out_from_slab_middle_A": [{"Pd": -0.24}, {"Pd": -0.24}]}, "structure": {"cell": {"a": 5.607, "c": 4.556}, "sites": [["Sr", "1a", 0, 0, 0], ["Pd", "1c", "1/3", "2/3", 0], ["Au", "1e", "2/3", "1/3", 0], ["Au", "3k", 0.4987, 0.5013, 0.5]], "relaxed_in": "r²SCAN", "starting_structure": "a calculated one, made by putting other elements into a structure from the Materials Project or the Crystallography Open Database and relaxing it with the learned potential PET-OMat", "slab": {"atoms": 60, "thickness_A": 16.6, "surface_cell": {"a": 7.22, "b": 10.73, "gamma": 74.5}}}, "ground_state": {"method": "r²SCAN", "program": "dft", "energy_above_hull_meV_per_atom": 0, "magnetic_order": "none"}, "notes_on_the_results": {"notes": ["Another cut of this face gives 1.05 J/m², as the mean of its two sides."]}, "run_times": {"this_property": ["The learned potential PET-OMat, first guess at the structure, which DFT may not use (6 atoms): 9 s on 4 vCPUs (AMD EPYC).", "The learned potential PET-OMat, screening and relaxations of candidate slabs, 4 runs (at most 112 atoms): from 40 s (1 face) to 3.2 min (12 faces) on 16 vCPUs (AMD EPYC), summing to 5.3 min.", "r²SCAN relaxation in a fixed cell, 5 runs (cell with vacuum, 4 steps): from 31 s (18 atoms, 49 k-points) to 4.7 min (60 atoms, 20 k-points) on 16 vCPUs (Intel Xeon), summing to 9.8 min.", "r²SCAN single point, 7 runs: from 25 s (18 atoms, 100 k-points, cell with vacuum) to 4.4 min (60 atoms, 48 k-points, cell with vacuum) on 16 vCPUs, summing to 12 min.", "r²SCAN single point, 3 runs (6 atoms): from 29 s (1,500 k-points) to 1.8 min (1,680 k-points) on 4 vCPUs (Intel Xeon), summing to 3.5 min.", "Together these used 7.5 vCPU-hours.", "These runs were for 5 cuts of its faces together."]}}